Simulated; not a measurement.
{"formula": "GeSb4Te7", "space_group": "P-3m1", "property": "point defect", "of": {"defect": "Te vacancy", "site": ["Te", "2d", "1/3", "2/3", 0.6533]}, "method": {"name": "DD-RSH-CAM supercell at one k-point, with the atoms held where r²SCAN+rVV10 left them after a search in PBEsol, and corrected for its size", "program": "VASP 6.6.1, with our DFT code for the band gap and the permittivities, and pydefect 0.10.1 for the correction", "known_error": "Seven anion vacancies' levels were 0.2 eV from measured ones on average."}, "notes": ["Those differ slightly, which adds to the error of any difference between the runs, and can by itself fail a check.", "The remaining notes are on the crystal's structure and ground state.", "Without spin–orbit coupling, a narrow gap in r²SCAN+rVV10 of a compound of Sb, Te, Hg or Tl can be too wide as well as too narrow.", "With spin–orbit coupling a gap in r²SCAN+rVV10 is usually too narrow, so it needn't be nearer the real one than the gap without."], "caution": "Some of these results are doubtful; see the notes after them.", "values": {"host_band_gap_eV": 0.36, "stable_charges": [0], "further_charges_may_be_stable": true, "transition_levels": []}, "structure": {"cell": {"a": 4.27, "c": 24.055}, "sites": [["Ge", "1a", 0, 0, 0], ["Sb", "2d", "1/3", "2/3", 0.1528], ["Sb", "2d", "1/3", "2/3", 0.4176], ["Te", "1b", 0, 0, 0.5], ["Te", "2c", 0, 0, 0.2234], ["Te", "2d", "1/3", "2/3", 0.6533], ["Te", "2d", "1/3", "2/3", 0.9304]], "relaxed_in": "r²SCAN+rVV10", "starting_structure": "a calculated one from the Materials Project"}, "ground_state": {"method": "r²SCAN+rVV10", "program": "our DFT code", "energy_above_hull_meV_per_atom": 2, "magnetic_order": "none"}, "notes_on_the_results": {"notes": ["Charges from +2 to 0 were calculated, in a supercell of 84 atoms whose images lie 11.3 Å apart. There, at one mean-value k-point, away from Γ, VASP relaxed nine defect structures with PBEsol, and then, with r²SCAN+rVV10, the best at each charge that the defect held. A relaxation stops, often at its first step in the second functional, once it is predicted to gain under 4 meV more in the first or 8 meV in the second, and that gain is counted. One that runs out of steps may have up to 50 meV left. The size correction (after Kumagai and Oba) uses a static permittivity taken as 33 to over 200 by axis. In our DFT code's perturbation theory with r²SCAN a polar vibration is too near zero in frequency to fix the permittivity, and that vibration is taken as real and very soft. That functional gives this crystal a direct gap of only 0.35 eV, so the permittivity is a rough one, from a coarse k-mesh that avoids the points of high symmetry. Of three sites it is on the one that is lowest at a charge of +2, by 0.18 and 0.21 eV in PBEsol. Its other charges were started only there, and on another site its levels may differ. Of the four sites that Te has, only three were calculated.", "VASP then ran DD-RSH-CAM on one of the defect's structures and on the perfect cell, with the atoms held. Those are the states that were stable in r²SCAN or might become so, and the hybrid hasn't tested any other charge. The valence-band top is the perfect cell's highest level, moved by r²SCAN's step from its k-point to the true top, and the gap of 0.4 eV is DD-RSH-CAM's by our DFT code. Spin–orbit coupling is left out, and may narrow that gap by up to a few tenths of an eV. DD-RSH-CAM's share of exact exchange falls from 100% at short range to 2% at long range, which is the inverse of the crystal's electronic permittivity, and is half way between at 0.4 Å.", "The defect is neutral at every Fermi level, with no level found in the gap. No positive state was found to be stable in the gap. No negative state was found to be stable in the gap.", "Counting from the valence-band top, the study from r²SCAN+rVV10's energies, in HSE06's gap of 0.5 eV, has no level in the gap.", "At a charge of 0, its 3 nearest Sb (at first 3.00 Å away) move by up to 0.1 Å outwards and 0.2 Å inwards.", "No run was made at a negative charge, since the search stops where PBEsol shows no level of the defect's own for more electrons, so such a state isn't ruled out."]}, "run_times": {"this_property": ["Our DFT code, r²SCAN DFPT permittivity and Born charges with their ground state (12 atoms, 144 k-points, 441-point k-mesh for the density and further k-points of its own for the field's response): 2.5 min on 16 vCPUs (AMD EPYC).", "Our DFT code, RPA@r²SCAN dielectric matrix at one q-point with its ground state (12 atoms, 4 k-points, 1,585 empty bands, 150 eV screening cutoff): 52 s on 16 vCPUs (AMD EPYC).", "Our DFT code, DD-RSH-CAM single point (12 atoms, 98 k-points): 3.0 min on 16 vCPUs (AMD EPYC).", "Our DFT code, DD-RSH-CAM's screened stand-in single point with band energies (12 atoms, 98 k-points, bands at 5 k-points): 5.8 min on 16 vCPUs (AMD EPYC).", "Our DFT code, r²SCAN single point, 2 runs (12 atoms): 7 s (27 k-points) and 13 s (144 k-points) on 4 vCPUs (AMD EPYC).", "Our DFT code, r²SCAN single point with band energies, 2 runs (12 atoms, 144 k-points): 7 s (bands at 38 k-points) and 11 s (bands at 72 k-points) on 16 vCPUs (AMD EPYC).", "Our DFT code, r²SCAN single point with band energies, 4 runs (12 atoms): from 12 s (98 k-points, bands at 4 k-points) to 17 s (144 k-points, bands at 12 k-points) on 4 vCPUs (AMD EPYC), summing to 58 s.", "Our DFT code, HSE06 single point with band energies (12 atoms, 98 k-points, bands at 5 k-points): 3.9 min on 16 vCPUs (AMD EPYC).", "Our DFT code, r²SCAN DFPT permittivity and Born charges with their ground state (12 atoms, 25 k-points): 2.1 min on 16 vCPUs (AMD EPYC).", "Our DFT code, r²SCAN DFPT Γ-point phonons with their ground state (12 atoms, 25 k-points): 8.1 min on 16 vCPUs (AMD EPYC).", "pydefect, finite-size charge corrections, 7 runs: 3 to 4 s each on 4 vCPUs (AMD EPYC), summing to 25 s.", "Its runs, timed or not, include those on the perfect crystal, and the semilocal search for the defect's structures."]}}